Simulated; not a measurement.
{"reaction": "SiF4(PMe3) → SiF4 + PMe3", "what": "Loss of PMe3 from tetrafluoro(trimethylphosphine)silicon as a neutral molecule, in the gas", "ligands": {"PMe3": "trimethylphosphine"}, "about": "Each species is calculated as one uncharged molecule in vacuum, in its lowest form found, whatever its form in a real solid, liquid or vapour. Molecules are chosen to fill series, and some have never been made.", "series": ["Loss of PMe3 from MF4(PMe3) as a neutral molecule, in the gas", "Loss of L from SiF4L as a neutral molecule, in the gas"], "method": {"program": "The DFT code, in Gaussian basis sets, with all electrons and scalar relativity (X2C).", "structures": "Shapes, conformers and spins were searched with the learned potential OrbMol-v2. The lowest few of each spin were then relaxed in PBE0-D3(BJ), which also gave the harmonic vibrations. That used x2c-TZVPPall on C and H, and the energies' basis on other atoms.", "energies": "Single points on those structures, each with a search for lower electronic states, in x2c-TZVPPall (quadruple zeta from K on) with added diffuse functions, and with no counterpoise correction. Open shells are unrestricted, and so is a singlet where that lowers it. Each species has the spin that is lowest in ωB97M-V, which is the main method. ωB97M(2) is a double hybrid.", "CCSD(T)": "On restricted Hartree–Fock orbitals, in x2c-TZVPPall, plus MP2's change on going to x2c-QZVPPall with added diffuse functions. Hf to Hg instead have cc-pwCVTZ-PP and cc-pwCVQZ-PP, with core potentials. The valence is correlated, with any shells just under it, and the rest is frozen. It isn't extrapolated to a complete basis.", "thermal_terms": "An ideal gas at 1 bar, of rigid rotors with PBE0-D3(BJ)'s unscaled harmonic vibrations. The entropy of modes under about 100 cm⁻¹ is damped by Grimme's formula. Only one conformer counts, so entropies and free energies of floppy molecules are rough. All the methods share these terms, and the spin–orbit shift.", "charges_and_bond_orders": "Intrinsic charges and spin populations come from the DFT code's own form of intrinsic atomic orbitals, and bond orders are Wiberg–Mayer indices in similar orbitals.", "spin_orbit_coupling": "Only degenerate radicals' first-order lowering is counted, from their PBE0 orbitals, or for a free atom from the DFT code's built-in PBE atom."}, "check_against_measurements": "This reaction counts as unchecked, as the check had too few cases like it. On 25 measured binding enthalpies of neutral ligands (mostly CO on transition metals, and amines and ethers on group 13), ωB97M-V is off by a mean of 13 kJ/mol (12%), and misses the marks that were set beforehand.", "check_of_the_search": "Of 139 random reactions that were searched again, with 2.5 times the effort and other random starts, 0 of 263 species and 2 of 32 saddles came out over 4 kJ/mol lower. The largest fall in a barrier was 41 kJ/mol (13%). The reaction enthalpies moved by a mean of 0.1 kJ/mol (0.04%). That leaves out 1 whose repeat hadn't ended.", "products_less_reactants": {"enthalpy_at_298_K_kJ_per_mol": {"ωB97M-V": 18.8, "PBE0-D3(BJ)": 29.4, "r²SCAN-D4": 27.2, "ωB97M(2)": 13.3, "CCSD(T)": 5.0}, "agreement": "The 5 values agree on its sign. They span 24 kJ/mol, or 130% of ωB97M-V's.", "its_parts_kJ_per_mol": {"ωB97M-V electronic energy": 24.1, "spin–orbit shift": 0.0, "PBE0-D3(BJ) zero-point energy": -3.9, "heating to 298 K": -1.5}, "PBE0-D3(BJ)_entropy_at_298_K_J_per_mol_K": 147, "ωB97M-V_Gibbs_energy_at_1_bar_kJ_per_mol": {"298 K": -25, "500 K": -57, "700 K": -89}, "D3(BJ)_dispersion's_part_of_PBE0's_value_kJ_per_mol": 14.8}, "the_broken_bond_in_PBE0-D3(BJ)": {"ligand": "PMe3", "distances_Å": {"Si–P": 2.457}, "bond_order": 0.51, "relaxed_force_constant_N_per_m": 54, "ligand's_intrinsic_charge_e": 0.38, "ligand's_Bader_charge_e": 0.17, "electronic_energy_to_part_the_unrelaxed_fragments_kJ_per_mol": 152, "their_relaxation_afterwards_kJ_per_mol": {"the rest": -105, "the ligand": -13}}, "ceilings_on_the_rate": {"method": "A rough ceiling, as no path was searched: the equilibrium constant, times the rate at which the two products would rejoin if every collision of hard spheres 5 Å across did so, and at most kT/h. A barrier to rejoining, a change of spin or the need to line up makes the real rate lower, perhaps by powers of ten. It's the forward rate alone, in the high-pressure limit, so a small molecule at a reactor's pressure can be far slower, and a surface far faster. The rates aren't checked against measurements, and an error of 10 kJ/mol changes one 8-fold at 300 °C. The methods share their entropies, whose error can be tenfold too, and isn't in the spread.", "200 °C": "In every method it's at the cap that kT/h sets, 10^13.0 per s, so the energies don't limit it.", "300 °C": "In every method it's at the cap that kT/h sets, 10^13.1 per s, so the energies don't limit it.", "400 °C": "In every method it's at the cap that kT/h sets, 10^13.1 per s, so the energies don't limit it."}, "species": [{"species": "SiF4(PMe3)", "name": "tetrafluoro(trimethylphosphine)silicon", "formula": "C3H9F4PSi", "spin": "singlet", "starts_relaxed": {"by the learned potential": 40, "by DFT, until clearly higher": 3}, "in_PBE0-D3(BJ)": {"bonds_to_the_centre": [{"ligand": "F", "count": 4, "distances_Å": {"Si–F": 1.608}, "bond_order": 0.62, "relaxed_force_constant_N_per_m": 430, "ligand's_intrinsic_charge_e": -0.57}, {"ligand": "PMe3", "count": 1, "distances_Å": {"Si–P": 2.457}, "bond_order": 0.51, "relaxed_force_constant_N_per_m": 54, "ligand's_intrinsic_charge_e": 0.38}], "angles_degrees": {"F–Si–F": [96, 119], "F–Si–P": [84, 180]}, "centre's_charge_e": {"intrinsic": 1.92, "Bader": 3.28}, "dipole_moment_D": 7.03, "highest_filled_level_eV": -7.8, "orbital_gap_eV": 7.27, "zero_point_energy_kJ_per_mol": 332.3, "entropy_at_298_K_J_per_mol_K": 452, "strongest_harmonic_infrared_bands_[cm⁻¹,km/mol]": [[403, 33], [413, 226], [850, 425], [918, 304], [968, 126]], "atoms_Å": "Si 0.000 0.000 0.000; F 1.039 -1.097 0.549; F -1.072 -0.437 -1.116; F -1.007 -0.072 1.248; F 0.363 1.558 0.158; C 1.032 1.292 -3.186; P 1.541 0.111 -1.910; C 3.225 0.606 -1.456; C 1.734 -1.468 -2.780; H 0.045 1.011 -3.555; H 0.961 2.285 -2.742; H 1.738 1.315 -4.018; H 3.621 -0.108 -0.734; H 3.881 0.645 -2.327; H 3.190 1.588 -0.983; H 2.106 -2.215 -2.079; H 0.759 -1.794 -3.142; H 2.424 -1.382 -3.621"}}, {"species": "SiF4", "name": "silicon tetrafluoride", "formula": "F4Si", "spin": "singlet", "starts_relaxed": {"by the learned potential": 16, "by DFT, until clearly higher": 3}, "in_PBE0-D3(BJ)": {"bonds_to_the_centre": [{"ligand": "F", "count": 4, "distances_Å": {"Si–F": 1.561}, "bond_order": 0.7, "relaxed_force_constant_N_per_m": 631, "ligand's_intrinsic_charge_e": -0.54}], "angles_degrees": {"F–Si–F": [109]}, "centre's_charge_e": {"intrinsic": 2.17, "Bader": 3.35}, "dipole_moment_D": 0.0, "highest_filled_level_eV": -12.8, "orbital_gap_eV": 12.28, "zero_point_energy_kJ_per_mol": 33.0, "entropy_at_298_K_J_per_mol_K": 284, "strongest_harmonic_infrared_bands_[cm⁻¹,km/mol]": [[379, 132], [1026, 688]], "atoms_Å": "Si 0.000 0.000 0.000; F -0.203 -1.107 -1.082; F -1.383 0.619 0.378; F 0.654 -0.628 1.271; F 0.932 1.117 -0.567"}}, {"species": "PMe3", "name": "trimethylphosphine", "formula": "C3H9P", "smiles": "CP(C)C", "spin": "singlet"}], "run_times": ["search over shapes, conformers and spins, with the learned potential OrbMol-v2, 3 runs (5 to 18 atoms): 16 to 66 s each on 4 vCPUs (AMD EPYC).", "PBE0-D3(BJ) relaxations and vibrations, in the DFT code (18 atoms): 220 s on 8 vCPUs (AMD EPYC).", "single points in four functionals, with PBE0's charges and bond orders, in the DFT code (18 atoms): 112 s on 8 vCPUs (AMD EPYC).", "PBE0-D3(BJ) relaxations and vibrations, in the DFT code, 2 runs (5 to 13 atoms): 23 to 29 s each on 4 vCPUs (AMD EPYC).", "single points in four functionals, with PBE0's charges and bond orders, in the DFT code, 2 runs (5 to 13 atoms): 13 to 56 s each on 4 vCPUs (AMD EPYC).", "CCSD(T) in a triple-zeta basis, and MP2 in a quadruple-zeta one, in the DFT code, 2 runs (13 to 18 atoms): 18 to 457 s each on 16 vCPUs (AMD EPYC).", "CCSD(T) in a triple-zeta basis, and MP2 in a quadruple-zeta one, in the DFT code (5 atoms): 8 s on 8 vCPUs (AMD EPYC).", "PBE0-D3(BJ) single points of the two unrelaxed fragments, in the DFT code (5 atoms): 10 s on 4 vCPUs (AMD EPYC)."]}